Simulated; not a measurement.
{"property": "core-level binding energies and their shifts (XPS)", "surface": "hydroxylated monoclinic HfO₂(-111), with 2.3 terminal OH and 2.3 bridging OH per nm²", "species": "What this step leaves on the surface.", "step": "First ligand exchange, on hydroxylated monoclinic HfO₂(-111), with 2.3 terminal OH and 2.3 bridging OH per nm²: ZrCl₄ binds at O–H and loses Cl as HCl", "equation": "O–H* + ZrCl₄ → O–ZrCl₃* + HCl", "notation": "A star marks what is bound to the surface.", "molecules": ["ZrCl₄, zirconium tetrachloride", "HCl, hydrogen chloride"], "structure_from": "r²SCAN+rVV10 in our DFT code relaxed it, after a search with a learned potential. In that functional the step's energy is -1.77 eV, where a negative one is downhill. That doesn't show that the step occurs, and the product may have lower forms.", "series": ["Core levels after a step on several surfaces: ZrCl₄ binds at X–H and loses Cl as HCl, changing the surface", "Core levels after a step on hydroxylated monoclinic HfO₂(-111), with 2.3 terminal OH and 2.3 bridging OH per nm²: MCl₄ binds at O–H and loses Cl as HCl, changing the central atom M", "Core levels after a step on hydroxylated monoclinic HfO₂(-111), with 2.3 terminal OH and 2.3 bridging OH per nm²: ZrL₄ binds at O–H and loses L as HL, changing the ligand L", "Core levels after a step on hydroxylated monoclinic HfO₂(-111), with 2.3 terminal OH and 2.3 bridging OH per nm²: ZrCl₄ loses one Cl after another, the first as it arrives from the gas, changing the number of ligands already lost"], "slab": "The slab was cut from the bulk crystal, with 3 trilayers, of which the lowest is held. Water was split on it, at places that were sought with the learned potential PET-MAD and ranked in r²SCAN+rVV10. Its back has the same ending, which is held too. Here its cell has 78 O, 36 Hf, 11 H, Zr and 3 Cl in all, on 1.31 nm², which makes 0.76 of the added species per nm². A terminal OH can lean over to bridge two Hf at almost no change of energy, so an adsorbate can move it. On the like face of ZrO₂ every OH is bridging.", "definition": "A binding energy is the energy that takes one electron out of that atom's core shell, with the other electrons relaxed and the nuclei held, as in the main line of an X-ray photoelectron spectrum (XPS). It counts from the clean face's vacuum level, with the substrate's own lines held where they are on the clean face, as spectra are aligned in practice. A measured spectrum counts from the sample's Fermi level, and so lies several eV lower, so it's the distances between the lines here, the substrate's included, that compare with one. A shift is this line less the other, so that a positive one is a higher binding energy. Its initial-state part is the change in the depth of the shell's Kohn–Sham level without a hole, and its final-state part is the rest, which is negative where the hole is better screened. Satellites, multiplets and vibrations are left out.", "method": "Plane-wave PAW DFT in VASP 6.6.1, in r²SCAN, HSE06 and PBEsol, all on that one structure, with a cutoff of 450 eV, real-space projectors, Gaussian smearing of 0.05 eV, the Γ point, and the Coulomb kernel cut off across the vacuum. The PAW files are O, Hf_sv_GW, H, Zr_sv and Cl_GW. Each energy is the difference of two self-consistent total energies, with and without the hole (ΔSCF). The hole is spherical and has no spin, and the rest of the core is frozen. The runs have no spin. The electron leaves the slab. Our own classical correction turns the thin slab, with a hole in every cell, into a thick solid with one hole. It treats the hole as a charge in a layered dielectric (after Komsa and Pasquarello, Phys. Rev. Lett. 110, 095505, 2013), whose permittivity is the slab's own answer to a field in r²SCAN. With a hole the bands' fillings are held, with few or no empty bands, so VASP's warnings of too few bands and of their order are expected. The energy is minimised until a step gains under 3 meV, or for at most 16 steps (twice, if those still gain over 30), in PBEsol from the ground state's orbitals, and then in each other functional from the last one's. That aims at the state which grows out of the ground state, though where the hole pulls an empty level down, electrons can drift into it. Charges are Bader's, from critic2, and count the hole's own. They're only a rough guide to a shift, since a hole makes its atom's basin swell, and the border between two atoms of one element moves easily. So a species' gain of Bader electrons overstates what the hole draws from the slab, most of all where its atom is bonded to the surface. A bond here is a distance within about 0.4 Å of the sum of two covalent radii.", "scale": "The calculation gives only differences, so each functional is made to match one measured line of each element, which no shift depends on: Zr 3d5/2 at 178.8 eV from the Fermi level in zirconium (as given by the X-Ray Data Booklet), with HSE06 made to match r²SCAN on ZrCl4 gas instead; Cl 2p3/2 at 207.39 eV in HCl gas (as given by Beach, 1985); O 1s at 539.9 eV in H2O gas (as given by Ozaki et al., 2016); Hf 4f7/2 at 14.2 eV from the Fermi level in hafnium (as given by the X-Ray Data Booklet), with HSE06 made to match r²SCAN on HfCl4 gas instead. ", "known_errors": "Our lab check was on OH, water and small molecules on oxides, half of them on TiO₂. r²SCAN missed 14 measured shifts between two lines of one element in one sample by 0.30 eV on average, or 11% of their mean size (HSE06 by 0.31 eV and PBEsol by 0.29 eV), and by 1.1 at most, and had the right sign in 14 of the 14 of 0.2 eV or more. It missed 4 distances between lines of unlike elements by 0.34 eV on average, or 0.16% (HSE06 by 0.26 eV and PBEsol by 0.53 eV), and by 0.5 at most. That met our own marks. It had no case like this one, with such a species on this sort of substrate, so these values' errors may be larger. A transition metal's own line in a compound is less sure: r²SCAN missed 6 measured shifts of Ti, Cr, Fe and Co between gases by 0.45 eV on average, or 18% (HSE06 by 0.30 eV). The scale of Zr and Hf is set in a metallic crystal, and carries over to other materials less well. On such scales r²SCAN's binding energies of gases were off from measurements by -0.1 to +0.1 eV for Sn, -1.2 to -0.3 eV for Ti, -1.1 to -0.3 eV for Cr, +0.3 to +0.4 eV for Fe and +0.2 to +0.9 eV for Co (at most 0.3%), and no other element was tested. A distance between such a line and another element's has that error too, and shifts between like compounds should be surer. On the molecules by which we chose the PAW files, r²SCAN's shifts differed on average from those of all-electron PySCF, whose whole core relaxes, by 0.05 eV for Zr (2%; 4 molecules; 0.05 eV in the final-state part alone), 0.09 eV for Cl (3%; 7 molecules; 0.03 eV in the final-state part alone), 0.03 eV for O (2%; 8 molecules; 0.05 eV in the final-state part alone) and 0.04 eV for Hf (2%; 3 molecules; 0.25 eV in the final-state part alone). In tests on a few insulators and semiconductors, a line moved by 0.03 eV on average and 0.16 at most with the holes twice as far apart, at the same coverage (21 holes, in PBEsol); by 0.03 eV on average and 0.10 at most with a thicker slab (9 holes, in PBEsol); by 0.01 eV on average and 0.08 at most with a finer k-mesh (15 holes, in PBEsol); by 0.03 eV on average and 0.13 at most with a cutoff of 600 eV and exact projectors (9 holes, in r²SCAN). Between our thin slabs of one compound, the distance of the substrate's own lines from each other varies by up to about 0.4 eV (0.7 in SrTiO₃). No shift of a surface species from a free molecule was checked against measurements, and such a one also has the error of the face's vacuum level. The lines are for this coverage, and include the field of the species in the other cells. In three PBEsol tests outside metals, a quarter of the coverage moved a line by 0.14 to 0.37 eV, or 14 to 27% of the species' change to the vacuum level. A line also depends on its structure: bonds 0.02 Å shorter moved one molecule's Hf 4f by 0.22 eV.", "doubts_on_the_structure": ["Each line's atom is described by its bonds in the structure that was used."], "substrate": {"about": "Its own lines are of a hole on one atom near the clean slab's middle, which is only 5 Å under its outermost atoms, moved by their initial-state shifts to the mean of that element's atoms there.", "binding_energy_eV": {"Hf 4f7/2": {"r²SCAN": 21.33, "HSE06": 21.31, "PBEsol": 20.97}, "O 1s": {"r²SCAN": 535.2, "HSE06": 535.2, "PBEsol": 535.35}}, "standard_deviation_of_those_atoms'_levels_in_r²SCAN_eV": {"Hf": 0.05, "O": 0.21}, "electronic_permittivity_in_the_slab's_middle_in_r²SCAN": 4.5, "change_of_the_vacuum_level_from_the_clean_face's_in_r²SCAN_eV": 0.7}, "lines": [{"line": "Zr 3d5/2", "atom": "Zr1", "which_is": "Zr in Cl3Zr, bonded to 3 Cl, and to 3 O of the surface", "atoms_like_it_with_itself": 1, "bond_lengths_ang": {"Cl": [2.37, 2.53, 2.61], "surface O": [2.0, 2.07, 2.25]}, "height_over_the_clean_face's_outermost_heavy_atom_ang": 0.6, "binding_energy_eV": {"r²SCAN": 187.22, "HSE06": 187.27, "PBEsol": 186.8}, "shifts": [{"from": "free ZrCl4's Zr bonded to 4 Cl", "eV": {"r²SCAN": -2.13, "HSE06": -2.08, "PBEsol": -2.16}, "initial-state_part_in_r²SCAN_eV": -0.96, "final-state_part_in_r²SCAN_eV": -1.17}], "in_r²SCAN": {"bader_charge_without_and_with_the_hole_e": [2.52, 2.49], "species'_gain_of_bader_electrons_with_the_hole": 0.53, "correction_for_the_hole's_images_already_included_eV": 2.6}}, {"line": "Cl 2p3/2", "atom": "Cl2", "which_is": "Cl in Cl3Zr, bonded to Zr, and to Hf of the surface", "atoms_like_it_with_itself": 1, "bond_lengths_ang": {"Zr": [2.61], "surface Hf": [2.71]}, "height_over_the_clean_face's_outermost_heavy_atom_ang": 0.9, "binding_energy_eV": {"r²SCAN": 203.5, "HSE06": 203.53, "PBEsol": 203.52}, "shifts": [{"from": "free ZrCl4's Cl bonded to Zr", "eV": {"r²SCAN": -2.5, "HSE06": -2.5, "PBEsol": -2.49}, "initial-state_part_in_r²SCAN_eV": -1.36, "final-state_part_in_r²SCAN_eV": -1.14}], "in_r²SCAN": {"bader_charge_without_and_with_the_hole_e": [-0.69, 0.03], "species'_gain_of_bader_electrons_with_the_hole": 0.23, "correction_for_the_hole's_images_already_included_eV": 2.62}}, {"line": "Cl 2p3/2", "atom": "Cl3", "which_is": "Cl in Cl3Zr, bonded to Zr, and to Hf of the surface", "atoms_like_it_with_itself": 1, "bond_lengths_ang": {"Zr": [2.53], "surface Hf": [2.69]}, "height_over_the_clean_face's_outermost_heavy_atom_ang": 1.0, "binding_energy_eV": {"r²SCAN": 203.87, "HSE06": 203.91, "PBEsol": 203.87}, "shifts": [{"from": "free ZrCl4's Cl bonded to Zr", "eV": {"r²SCAN": -2.13, "HSE06": -2.11, "PBEsol": -2.14}, "initial-state_part_in_r²SCAN_eV": -0.95, "final-state_part_in_r²SCAN_eV": -1.18}], "in_r²SCAN": {"bader_charge_without_and_with_the_hole_e": [-0.67, 0.04], "species'_gain_of_bader_electrons_with_the_hole": 0.24, "correction_for_the_hole's_images_already_included_eV": 2.62}}, {"line": "Cl 2p3/2", "atom": "Cl4", "which_is": "Cl in Cl3Zr, bonded to Zr", "atoms_like_it_with_itself": 1, "bond_lengths_ang": {"Zr": [2.37]}, "height_over_the_clean_face's_outermost_heavy_atom_ang": 2.6, "binding_energy_eV": {"r²SCAN": 203.74, "HSE06": 203.77, "PBEsol": 203.74}, "shifts": [{"from": "free ZrCl4's Cl bonded to Zr", "eV": {"r²SCAN": -2.26, "HSE06": -2.25, "PBEsol": -2.26}, "initial-state_part_in_r²SCAN_eV": -1.29, "final-state_part_in_r²SCAN_eV": -0.97}], "in_r²SCAN": {"bader_charge_without_and_with_the_hole_e": [-0.64, 0.09], "species'_gain_of_bader_electrons_with_the_hole": 0.24, "correction_for_the_hole's_images_already_included_eV": 2.85}}, {"line": "O 1s", "atom": "O5", "which_is": "surface O bonded to H and Hf, and to Zr of the species", "atoms_like_it_with_itself": 1, "bond_lengths_ang": {"H": [0.96], "Hf": [2.15], "species Zr": [2.07]}, "height_over_the_clean_face's_outermost_heavy_atom_ang": 0.1, "binding_energy_eV": {"r²SCAN": 537.15, "HSE06": 537.16, "PBEsol": 537.12}, "shifts": [{"from": "the substrate's own line", "eV": {"r²SCAN": 1.94, "HSE06": 1.97, "PBEsol": 1.78}, "initial-state_part_in_r²SCAN_eV": 0.99, "final-state_part_in_r²SCAN_eV": 0.95}], "in_r²SCAN": {"bader_charge_without_and_with_the_hole_e": [-1.34, -0.84], "correction_for_the_hole's_images_already_included_eV": 2.53}}, {"line": "Hf 4f7/2", "atom": "Hf6", "which_is": "surface Hf bonded to 6 O, and to Cl of the species", "atoms_like_it_with_itself": 2, "bond_lengths_ang": {"O": [2.06, 2.08, 2.1, 2.11, 2.25, 2.29], "species Cl": [2.71]}, "height_over_the_clean_face's_outermost_heavy_atom_ang": -1.8, "binding_energy_eV": {"r²SCAN": 21.46, "HSE06": 21.46, "PBEsol": 21.09}, "shifts": [{"from": "the substrate's own line", "eV": {"r²SCAN": 0.14, "HSE06": 0.16, "PBEsol": 0.12}, "initial-state_part_in_r²SCAN_eV": 0.12, "final-state_part_in_r²SCAN_eV": 0.02}], "in_r²SCAN": {"bader_charge_without_and_with_the_hole_e": [2.65, 2.77], "correction_for_the_hole's_images_already_included_eV": 2.35}}, {"line": "O 1s", "atom": "O7", "which_is": "surface O bonded to 3 Hf, and to Zr of the species", "atoms_like_it_with_itself": 1, "bond_lengths_ang": {"Hf": [2.13, 2.23, 2.25], "species Zr": [2.25]}, "height_over_the_clean_face's_outermost_heavy_atom_ang": -1.5, "binding_energy_eV": {"r²SCAN": 535.1, "HSE06": 535.12, "PBEsol": 535.24}, "shifts": [{"from": "the substrate's own line", "eV": {"r²SCAN": -0.11, "HSE06": -0.07, "PBEsol": -0.11}, "initial-state_part_in_r²SCAN_eV": -0.11, "final-state_part_in_r²SCAN_eV": 0.0}], "in_r²SCAN": {"bader_charge_without_and_with_the_hole_e": [-1.33, -0.82], "correction_for_the_hole's_images_already_included_eV": 2.41}}, {"line": "O 1s", "atom": "O8", "which_is": "surface O bonded to 2 Hf, and to Zr of the species", "atoms_like_it_with_itself": 1, "bond_lengths_ang": {"Hf": [2.12, 2.27], "species Zr": [2.0]}, "height_over_the_clean_face's_outermost_heavy_atom_ang": -0.6, "binding_energy_eV": {"r²SCAN": 535.08, "HSE06": 535.08, "PBEsol": 535.21}, "shifts": [{"from": "the substrate's own line", "eV": {"r²SCAN": -0.12, "HSE06": -0.11, "PBEsol": -0.14}, "initial-state_part_in_r²SCAN_eV": -0.08, "final-state_part_in_r²SCAN_eV": -0.04}], "in_r²SCAN": {"bader_charge_without_and_with_the_hole_e": [-1.27, -0.79], "correction_for_the_hole's_images_already_included_eV": 2.48}}], "agreement_of_the_functionals": {"shifts_whose_sign_they_agree_on": 7, "shifts_whose_sign_they_disagree_on": 0, "other_shifts_within_0.1_eV_of_zero_in_one_or_more": 1, "their_mean_span": "0.05 eV, or 4% of the shifts' mean size"}, "clean_face's_top_atoms'_binding_energies_in_r²SCAN_eV": ["O bonded to H and Hf, 0.0 Å deep: 535.96", "Hf bonded to 7 O, 1.9 Å deep: 21.28", "Hf bonded to 7 O, 2.2 Å deep: 21.59", "O bonded to H and 2 Hf, 0.6 Å deep: 536.22", "O bonded to 3 Hf, 1.3 Å deep: 534.75", "O bonded to 3 Hf, 1.2 Å deep: 535.15", "Hf bonded to 6 O, 1.9 Å deep: 21.52", "O bonded to 4 Hf, 2.8 Å deep: 535.51", "O bonded to 3 Hf, 2.0 Å deep: 534.75", "O bonded to 3 Hf, 1.7 Å deep: 535.11", "O bonded to 3 Hf, 3.2 Å deep: 535.19"], "structure": {"about": "In Å, with z along the outward normal. The atoms with lines are numbered, and the rest of the species and the slab's nearest atoms follow.", "cell_ang": [[11.87, 0.0, 0.0], [-4.945, 11.033, 0.0], [0.0, 0.0, 24.0]], "atoms": ["Zr1 0.00 0.00 0.00", "Cl2 -1.12 2.34 0.28", "Cl3 -2.37 -0.82 0.33", "Cl4 1.10 -0.69 1.98", "O5 1.66 1.13 -0.52", "Hf6 -1.54 2.60 -2.39", "O7 -0.33 0.72 -2.10", "O8 0.07 -1.59 -1.21", "H 2.53 1.01 -0.12", "O -1.48 2.25 -4.42", "O -2.78 0.97 -2.00", "O 0.50 3.11 -2.51", "O -1.97 4.62 -1.97", "Hf 1.02 -2.62 -2.80", "Hf 1.64 1.31 -2.66", "Hf -1.81 -0.94 -2.30", "O -3.62 3.03 -3.26", "O 3.66 0.92 -2.03", "O -0.67 -1.69 -3.76", "H -4.25 -2.94 -0.04", "O -0.20 -4.22 -2.37", "O 2.00 -0.66 -3.26", "O 2.85 -2.66 -1.78", "O -2.64 -2.82 -2.05", "H -3.56 4.26 -0.06", "O 1.19 1.28 -4.81", "Hf -3.26 3.12 -5.33", "Hf -4.04 4.96 -2.55", "Hf -4.59 1.02 -2.89", "O -4.99 -3.01 -0.65"]}, "run_times": ["the ground state of a slab in VASP, in PBEsol and then r²SCAN and then HSE06, with its answer to a field (129 atoms): 4,719 s on 16 vCPUs (Intel Xeon).", "a core hole of a slab in VASP, in PBEsol and then r²SCAN and then HSE06, 8 runs (129 atoms): 1,457 to 3,610 s each on 16 vCPUs (AMD EPYC, Intel Xeon)."]}